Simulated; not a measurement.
{"formula": "CsTa3O6(SeO3)2", "space_group": "P-3m1", "property": "relaxed structure and ground state", "method": {"name": "r²SCAN+D3", "program": "dft", "in_general": "The crystal is relaxed with density functional theory in a plane-wave PAW code, using r²SCAN+D3, with spin. That is r²SCAN, a meta-GGA functional, with the D3(BJ) correction for dispersion forces. DFT starts from a learned potential's guess (PET-MAD or PET-OMat) where that lies near the starting structure, and from the starting structure too where the guess goes far. A few collinear magnetic orders are tried wherever a moment survives, and the relaxation keeps the starting symmetry unless such an order lowers it. All this is at 0 K, for perfectly ordered crystals, without zero-point energy, spin–orbit coupling or a Hubbard U. D3 adds an attraction between pairs of atoms, whose strength goes by their elements and their numbers of neighbours. It is used with Becke–Johnson damping and without its three-body term. D4 has one, but its pair terms differ too, since they depend on charges and have other fitted numbers. In the binding between layers, chains or molecules, that difference outweighed the triples in about half of 38 crystals that we compared. For some elements the pairs' strength can change abruptly with the number of neighbours, which put steps of up to 75 meV per atom in the energies of their measured crystals as we scaled the cells. Such steps turned up with Cr, Mn, Fe, Co, Ni, Ge, Mo, Tc, Ru, Pd, In, Sn, W, Re, Tl and Pb, though seldom with some of them."}, "structure": {"cell": {"a": 5.542, "c": 10.47}, "sites": [["Cs", "1a", 0, 0, 0], ["Ta", "1b", 0, 0, 0.5], ["Ta", "2d", "1/3", "2/3", 0.2981], ["Se", "2d", "1/3", "2/3", 0.7537], ["O", "6i", 0.1658, 0.8342, 0.3899], ["O", "6i", 0.4925, 0.5075, 0.8285]], "relaxed_in": "r²SCAN+D3", "starting_structure": "a measured one from the Crystallography Open Database", "before_relaxation": {"space_group": "P-3m1", "cell": {"a": 5.515, "c": 10.571}, "sites": [["Cs", "1a", 0, 0, 0], ["Ta", "1b", 0, 0, 0.5], ["Ta", "2d", "1/3", "2/3", 0.3004], ["Se", "2d", "1/3", "2/3", 0.7527], ["O", "6i", 0.166, 0.834, 0.3913], ["O", "6i", 0.4934, 0.5066, 0.8253]]}}, "values": {"volume_Å3_per_atom": 15.47, "density_g_per_cm3": 6.12, "formation_energy_eV_per_atom": -2.33, "band_gap_eV": 3.18, "least_direct_gap_eV": 3.18, "magnetic_order": "none"}, "measured": ["Measured at an unlisted temperature: a = 5.515 Å and c = 10.571 Å (Cao et al., Inorganic Chemistry, 2015; COD 4343180). The relaxed volume is the same. In the measured cell, the relaxed fractional coordinates put every atom within 0.04 Å of its measured place."], "notes_on_the_results": {"notes": ["Relaxed CsTa₃O₆(SeO₃)₂: space group P-3m1, 18 atoms in the primitive cell, 15.47 Å³ per atom, 6.12 g/cm³", "Neighbours: Cs has 12 O at 3.30 Å. Ta1 has 6 O at 1.96 Å [TaO₆ octahedron]. Ta2 has 6 O (3 at 1.87 and 3 at 2.13 Å) [TaO₆ octahedron, uneven bonds, angles 86 to 96°]. Se has 3 O at 1.72 Å [SeO₃ trigonal pyramid]. O1 has 2 Ta at 1.87 and 1.96 Å (175° apart). O2 has 1 Se at 1.72 Å, 1 Ta at 2.13 Å (Se–O–Ta 114°) and 2 Cs at 3.30 Å. The shortest Ta–Ta distance is 3.84 Å.", "Formation energy: −2.330 eV per atom, from bcc Cs (space group Im-3m), bcc Ta (space group Im-3m), trigonal Se (space group P3_121) and O₂ molecules.", "Magnetism: no moments survive from a start with parallel spins.", "Band gap (r²SCAN+D3): 3.18 eV, direct, at Γ."]}, "run_times": {"this_calculation": ["r²SCAN+D3 single point, 2 runs (18 atoms): 10 s (196 k-points) and 13 s (48 k-points, spin-polarised) on 4 vCPUs.", "r²SCAN+D3 relaxation (18 atoms, 48 k-points, 6 steps): 10 s on 4 vCPUs (AMD EPYC).", "r²SCAN+D3 single point with band energies (18 atoms, 48 k-points, bands at 51 k-points): 15 s on 16 vCPUs (Intel Xeon).", "r²SCAN+D3 single point with band energies (18 atoms, 48 k-points, bands at 3 k-points): 7 s on 4 vCPUs (Intel Xeon).", "s-dftd3, D3 dispersion energies at several volumes (18 atoms): 1 s on 4 vCPUs (Intel Xeon).", "Together these used 6.7 vCPU-minutes."]}}